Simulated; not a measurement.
{"material": "monolayer MoTe₂ on Pb(111)", "family": "contacts to monolayer semiconductors", "design": {"channel": "MoTe2", "contact": "Pb", "face": null}, "system": "monolayer MoTe₂ on Pb(111)", "channel": "MoTe₂", "contact": "Pb", "contact_structure": "fcc", "contact_face": "(111)", "method": "One unstrained sheet on a slab of the contact, relaxed in r²SCAN+rVV10 by our DFT code, with 0.1 eV of Gaussian smearing, from a structure that the learned potential PET-MAD had chosen and relaxed. The free sheet's HSE06 band edges, with spin–orbit shifts from r²SCAN in VASP, are placed by the electrostatic potential at the sheet's innermost atoms. The values are the cells' weighted mean.", "check_against_measurements": {"summary": "Against published spectra of 18 monolayers on clean conductors (such as those of Bruix et al.), hole barriers were 0.20 eV off (root mean square, and 0.64 at worst), and the change from one channel to another 0.13 eV off, while three monolayer transistors' electron barriers (Xing et al. and Liu et al.) were 0.16 to 0.63 eV under the calculated ones. The change from one contact to another is much less sure: in those spectra it was 0.23 eV off, no better than predicting no change (0.20), and in devices, mostly of thicker flakes that were calculated as one sheet, it was 0.34 eV off against 0.42, a gain that rests on one laboratory's series, with only 5 of 14 large calculated changes measured at half their size or more. One more measured contact gave no result, as its relaxation didn't settle. A later comparison, with one spectrum each of MoSSe, WSSe, PtTe₂, phosphorene, arsenene and PbI₂ (such as that of Sakano et al.), was worse: their hole barriers were 0.38 eV off (0.73 for phosphorene), and a change of channel 0.41 eV, against 0.73 for predicting none. Beyond those, only the dichalcogenides of Mo and W, PtSe₂, InSe and GaSe were compared. The other properties, the metallic compounds and most of the other contacts weren't.", "properties": {"electron barrier": {"bar": "missed, with an error of 0.23 eV in a change of contact in spectra, against 0.20 for predicting no change, though it met the bar in devices and, over all the spectra, for a change of channel", "least_change_taken_as_resolved": "0.45 eV"}, "hole barrier": {"bar": "missed, with an error of 0.23 eV in a change of contact in spectra, against 0.20 for predicting no change, though it met the bar in devices and, over all the spectra, for a change of channel", "least_change_taken_as_resolved": "0.45 eV"}}, "failed": {"a barrier's change between two contacts, against spectra": "an error in a change of 0.23 eV, against a bar of 0.40 and 0.20 for predicting no change, though it beat that against devices"}}, "limits": "This is an ideal, clean and static contact to an undoped sheet, unlike a metal that is evaporated straight onto one. The free sheet's edges are moved rigidly, which leaves out the contact's screening of the gap and the mixing of their states. Barriers read from transistors can be far lower. Only pure Fe, Co and Ni have spin, and no charge density wave is looked for. The sheet can shift one thin slab's work function by up to about 0.3 eV.", "definitions": "The electron barrier is the sheet's conduction edge less the Fermi level, and the hole barrier the Fermi level less its valence edge. The spacing is between the two facing planes of atoms. The work of separation parts the two without letting either relax.", "free_sheet": {"structure": "2H", "lattice_A": [3.539, 3.539], "ionisation_energy_eV": 5.079, "electron_affinity_eV": 3.703}, "values": {"electron_barrier_eV": 0.499, "hole_barrier_eV": 0.877, "work_function_of_slab_underside_eV": 3.911, "vacuum_level_change_on_adding_sheet_eV": 0.292, "rigid_work_of_separation_J_per_m2": 0.416, "spacing_between_outer_planes_A": 3.462}, "cells": [{"contact_thickness": "4 planes", "contact_strains": [0.0102, 0.0102], "area_A2": 10.85, "weight": 0.5, "values": {"electron_barrier_eV": 0.605, "hole_barrier_eV": 0.771, "work_function_of_slab_underside_eV": 4.066, "vacuum_level_change_on_adding_sheet_eV": 0.244, "rigid_work_of_separation_J_per_m2": 0.378, "spacing_between_outer_planes_A": 3.527}, "largest_force_eV_per_A": 0.005, "structure_from_learned_potential": {"cell_A": [[3.539, 0.0, 0.0], [-1.769, 3.065, 0.0], [0.0, 0.0, 29.443]], "symbols": ["Mo", "Te", "Te", "Pb", "Pb", "Pb", "Pb"], "positions_A": [[0.173, 1.974, 20.65], [0.174, 4.014, 22.443], [0.175, 4.014, 18.847], [-0.006, 0.001, 15.476], [0.0, 2.043, 12.753], [1.769, 1.022, 9.708], [0.0, 0.0, 7.0]]}, "structure_after_dft": {"cell_A": [[3.539, 0.0, 0.0], [-1.769, 3.065, 0.0], [0.0, 0.0, 29.443]], "symbols": ["Mo", "Te", "Te", "Pb", "Pb", "Pb", "Pb"], "positions_A": [[0.169, 1.974, 20.708], [0.169, 4.017, 22.502], [0.169, 4.017, 18.909], [0.003, -0.001, 15.383], [0.0, 2.043, 12.682], [1.769, 1.022, 9.676], [0.0, 0.0, 6.994]]}}, {"contact_thickness": "5 planes", "contact_strains": [0.0102, 0.0102], "area_A2": 10.85, "weight": 0.5, "values": {"electron_barrier_eV": 0.393, "hole_barrier_eV": 0.983, "work_function_of_slab_underside_eV": 3.755, "vacuum_level_change_on_adding_sheet_eV": 0.34, "rigid_work_of_separation_J_per_m2": 0.454, "spacing_between_outer_planes_A": 3.397}, "largest_force_eV_per_A": 0.012, "structure_from_learned_potential": {"cell_A": [[3.539, 0.0, 0.0], [-1.769, 3.065, 0.0], [0.0, 0.0, 32.236]], "symbols": ["Mo", "Te", "Te", "Pb", "Pb", "Pb", "Pb", "Pb"], "positions_A": [[2.674, -0.545, 23.443], [2.675, 1.496, 25.236], [2.677, 1.497, 21.638], [0.066, 0.034, 18.283], [0.0, 2.043, 15.535], [1.769, 1.022, 12.654], [0.0, 0.0, 9.725], [0.0, 2.043, 7.0]]}, "structure_after_dft": {"cell_A": [[3.539, 0.0, 0.0], [-1.769, 3.065, 0.0], [0.0, 0.0, 32.236]], "symbols": ["Mo", "Te", "Te", "Pb", "Pb", "Pb", "Pb", "Pb"], "positions_A": [[2.683, -0.536, 23.394], [2.682, 1.507, 25.188], [2.683, 1.508, 21.596], [0.043, 0.021, 18.198], [0.0, 2.043, 15.528], [1.769, 1.022, 12.673], [0.0, 0.0, 9.766], [0.0, 2.043, 7.131]]}}], "run_times": ["starting structure from the learned potential PET-MAD, 2 runs (7 to 8 atoms): 17 to 20 s each on 16 vCPUs (AMD EPYC).", "r²SCAN+rVV10 relaxation in our DFT code, 2 runs (7 to 8 atoms): 34 to 89 s each on 16 vCPUs (AMD EPYC, Intel Xeon).", "r²SCAN+rVV10 single point in our DFT code, 2 runs (7 to 8 atoms): 15 to 17 s each on 16 vCPUs (AMD EPYC).", "r²SCAN+rVV10 single points on the whole and its two parts in our DFT code (7 atoms): 27 s on 16 vCPUs (Intel Xeon).", "r²SCAN+rVV10 single points on the whole and its two parts in our DFT code (8 atoms): 26 s on 16 vCPUs (AMD EPYC)."]}